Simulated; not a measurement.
{"material": "amorphous Si₆₂B₂₁Zr₁₇ oxide", "nominal_atomic_percent": {"B": 7.25, "O": 65.46, "Si": 21.42, "Zr": 5.87}, "how_its_cells_were_made": "The learned potential PET-MAD-S 1.6 cooled 6 melts of about 100 atoms (starting temperature 4200 to 4500 K) at 120 K/ps, with its pressure corrected to DFT's, to 45% of their starting temperature, and then to 300 K in a few ps. VASP, in r²SCAN+rVV10 without spin, then relaxed each glass's atoms and volume at 0 K. Springs kept the hot anions from pairing. So fast a quench leaves more disorder than a real glass has, and the composition may really crystallise or unmix.", "cell": "Number 6 of 6. One cell's values scatter about the glass's.", "atoms_in_the_cell": {"B": 8, "O": 66, "Si": 21, "Zr": 6}, "structure": {"method": "A learned potential's quench, last relaxed in r²SCAN+rVV10 by our DFT code.", "cubic_cell_side_angstrom": 11.413, "positions_angstrom": {"B": [[4.11, 1.68, 5.11], [0.21, 6.95, 9.19], [5.96, 3.0, 10.16], [1.25, 3.33, 7.68], [9.29, 3.71, 2.03], [2.45, 10.47, 7.24], [8.89, 5.95, 6.81], [6.46, 0.19, 8.35]], "O": [[6.86, 10.64, 9.24], [3.38, 0.32, 9.94], [9.24, 2.89, 7.93], [1.32, 7.36, 2.98], [8.74, 3.03, 0.95], [7.9, 2.22, 4.33], [2.97, 6.66, 8.88], [5.71, 7.98, 1.94], [2.6, 10.69, 3.05], [10.67, 1.26, 0.89], [6.08, 3.84, 5.42], [10.08, 7.24, 2.59], [8.09, 5.98, 5.69], [8.0, 7.17, 1.06], [9.91, 0.75, 3.42], [2.94, 1.28, 4.59], [0.41, 7.45, 7.93], [2.4, 7.16, 0.42], [6.96, 8.04, 9.39], [5.86, 5.72, 9.16], [0.38, 7.81, 10.23], [4.72, 9.36, 10.12], [7.87, 9.34, 2.63], [5.72, 9.51, 4.08], [7.9, 11.06, 4.69], [0.1, 9.3, 3.76], [4.91, 2.98, 9.24], [11.33, 5.63, 9.42], [5.92, 6.9, 4.37], [10.67, 3.41, 10.66], [2.42, 0.36, 7.27], [7.23, 3.15, 9.7], [7.42, 1.12, 8.02], [6.22, 7.28, 6.99], [0.31, 8.79, 1.15], [3.05, 5.08, 2.08], [10.07, 5.81, 0.3], [8.8, 4.94, 2.38], [4.27, 5.01, 7.05], [5.21, 0.31, 7.86], [2.32, 7.14, 5.55], [9.07, 1.43, 10.16], [2.77, 9.65, 8.38], [0.56, 5.24, 4.51], [1.0, 1.41, 2.87], [10.45, 3.42, 5.61], [5.95, 3.39, 2.82], [4.05, 2.47, 6.28], [10.41, 3.2, 2.64], [3.67, 4.78, 11.15], [0.33, 2.29, 7.57], [9.69, 1.05, 6.05], [2.38, 3.24, 8.47], [5.64, 2.89, 0.06], [2.22, 9.59, 10.95], [3.44, 1.8, 2.04], [1.07, 4.48, 6.94], [1.09, 4.89, 0.3], [3.62, 4.41, 4.57], [6.95, 9.45, 0.15], [5.32, 1.51, 4.5], [8.34, 6.2, 8.05], [10.22, 5.77, 6.64], [2.2, 9.64, 6.17], [7.82, 8.51, 5.2], [3.64, 7.89, 3.54]], "Si": [[6.35, 9.36, 10.06], [6.99, 7.15, 5.56], [11.13, 4.94, 10.87], [2.52, 0.9, 3.05], [4.52, 4.04, 5.84], [7.37, 9.66, 4.15], [10.88, 1.63, 2.47], [10.29, 2.36, 6.81], [3.32, 10.13, 9.92], [7.16, 8.5, 1.43], [8.87, 0.94, 4.64], [11.26, 4.79, 5.87], [11.38, 8.17, 2.61], [2.53, 5.56, 0.6], [6.84, 6.76, 8.42], [9.23, 6.28, 1.59], [9.78, 2.25, 11.36], [6.38, 2.75, 4.24], [5.21, 8.07, 3.47], [1.34, 8.32, 11.41], [8.24, 2.14, 8.94]], "Zr": [[4.46, 3.41, 1.53], [2.35, 5.86, 3.99], [2.06, 9.12, 4.15], [2.24, 7.71, 7.42], [3.67, 1.51, 8.36], [4.03, 4.98, 9.02]]}}, "density": {"method": "The volume that VASP's r²SCAN+rVV10 gave after the learned potential's quench.", "known_error": "It was 4% from the measured density (root mean square) in 45 oxide glasses and dense films.", "g_per_cm3": 2.55}, "thermal_conductivity": {"method": "Calculated by the harmonic theory of Allen and Feldman, in r²SCAN+rVV10 without spin, by our plane-wave PAW DFT code. That relaxed the cell's atoms again at its volume, to 0.003 eV/Å, and found its force constants by perturbation theory, at 500 eV and Γ. They were interpolated to 4×4×4 wavevectors, with the long-ranged forces of the Born charges. A mode's diffusivity sums its couplings to the others by the heat flux, and we gave that sum's delta function a Gaussian's standard deviation of 1.5 meV, which is four spacings of the lower half of the modes. The modes have Bose–Einstein statistics, and the structure is frozen at every temperature. Anharmonicity, the long free paths of sound waves, any electrons' heat and a film's interfaces are left out.", "known_error": "It usually reads low, and it failed its check on films. For about 55 bulk oxide glasses at room temperature, it gave a median 0.8 of the measured value, and 0.65 to 1.1 for eight in ten. About a quarter of those were measured as diffusivities, which we multiplied by our own heat capacities. For 19 oxide and nitride films the median was 0.8 too, but that range was 0.5 to 1.6, and it predicted the changes between one laboratory's films no better than assuming none. In–Zn and In–Ga–Zn oxides read 0.45 to 0.75, and no oxide of Hf or Zr could be checked. Other temperatures are nearly unchecked, and the cold values can be much lower still, as Si₃N₄'s was at 100 K.", "at_300_k_w_per_m_k": 0.616, "along_x_y_and_z_at_300_k_w_per_m_k": [0.668, 0.535, 0.644], "by_temperature_w_per_m_k": {"100 K": 0.343, "150 K": 0.449, "200 K": 0.521, "250 K": 0.575, "300 K": 0.616, "400 K": 0.674, "500 K": 0.713, "600 K": 0.738}}, "dielectric_response": {"method": "Perturbation theory in r²SCAN+rVV10 by our DFT code, on a shifted 2×2×2 mesh, with the ions' part from the harmonic modes at Γ. One soft mode can dominate that part in a cell.", "known_error": "These weren't themselves checked against measurements. In 356 oxide cells both constants were a median 2% above those of a method in VASP, whose static constant erred by about 25% against measured oxides. That one was 1.6 to 1.8 times too high for five of nine films with much La or Zr, and only 0.4 to 0.6 of the four highest measured constants, those of Nb₂O₅, SrTa₂O₆, LaLuO₃ and a bismuth borate.", "electronic_dielectric_constant": 2.4, "static_dielectric_constant": 5.0, "mean_born_charges_e": {"B": 2.25, "O": -1.71, "Si": 3.27, "Zr": 4.41}}, "run_times": ["r²SCAN+rVV10 relaxation, perturbation theory with a field and Allen–Feldman sums in our DFT code (101 atoms): 470 s on 16 vCPUs (AMD EPYC)."]}